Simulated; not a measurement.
{"formula": "KZnB3O6", "space_group": "P-1", "property": "dielectric response", "method": {"name": "r²SCAN perturbation theory, at 0 K", "program": "dft", "known_error": "In our tests against measurements, in r²SCAN, electronic permittivities of main-group and closed-shell compounds were typically 4% too high (65 crystals), and static ones under 20 were 4% off (85, mostly measured at room temperature)."}, "notes": ["The indices and the reflectance, at normal incidence, hold well below the gap and above the vibrations, and the polarisability is by Clausius and Mossotti's relation. A single permittivity is a mean over directions, and the single index and the reflectance follow from the mean electronic permittivity. The principal indices are listed lowest first, and the birefringence is their spread.", "Tensors have x along a and y in the plane of a and b, and a Born tensor is that of the atom at its site's listed position, with a row for each direction of the field. An element's sites are numbered in the structure's order.", "The listed frequencies are harmonic, at Γ and transverse, with each degenerate set given once. Stability away from Γ wasn't calculated.", "The remaining notes are on the crystal's structure and ground state.", "The gap in r²SCAN is typically 20 to 30% too narrow, by our tests."], "structure": {"cell": {"a": 6.737, "b": 6.927, "c": 7.058, "alpha": 63.16, "beta": 72.05, "gamma": 68.97}, "sites": [["K", "2i", 0.2413, 0.2049, 0.4212], ["Zn", "2i", 0.1733, 0.8522, 0.1284], ["B", "2i", 0.2033, 0.3165, 0.8331], ["B", "2i", 0.2555, 0.6805, 0.5662], ["B", "2i", 0.4039, 0.5055, 0.9057], ["O", "2i", 0.1292, 0.1389, 0.8815], ["O", "2i", 0.1761, 0.4931, 0.6342], ["O", "2i", 0.2198, 0.8513, 0.3798], ["O", "2i", 0.3032, 0.3276, 0.9675], ["O", "2i", 0.3585, 0.5832, 0.0841], ["O", "2i", 0.3617, 0.6862, 0.7013]], "relaxed_in": "r²SCAN", "starting_structure": "a measured one from the Crystallography Open Database"}, "values": {"static_permittivity": 5.28, "electronic_permittivity": 2.47, "ionic_permittivity": 2.81, "refractive_index": 1.57, "principal_refractive_indices": [1.5, 1.591, 1.622], "birefringence": 0.122, "reflectance_below_the_gap": 0.049, "electronic_polarisability_Å3_per_formula_unit": 10.6, "static_permittivity_tensor": [[5.84, 0.01, 0.09], [0.01, 4.81, -0.25], [0.09, -0.25, 5.21]], "electronic_permittivity_tensor": [[2.48, 0.11, 0.13], [0.11, 2.42, -0.09], [0.13, -0.09, 2.52]], "born_charges_e": [{"site": "K", "mean": 1.19, "tensor": [[1.16, 0.09, -0.05], [0.08, 1.23, 0.01], [-0.04, -0.01, 1.19]]}, {"site": "Zn", "mean": 2.05, "tensor": [[1.99, -0.12, 0.2], [-0.09, 2.11, -0.22], [0.29, 0.02, 2.06]]}, {"site": "B1", "mean": 2.07, "tensor": [[2.09, 1.2, 0.31], [1.08, 2.02, -0.51], [0.22, -0.66, 2.09]]}, {"site": "B2", "mean": 2.01, "tensor": [[1.77, 0.48, 0.72], [0.61, 1.61, -0.57], [0.54, -0.93, 2.65]]}, {"site": "B3", "mean": 2.35, "tensor": [[2.69, 0.29, 0.55], [0.25, 1.96, 0.2], [0.57, 0.04, 2.41]]}, {"site": "O1", "mean": -1.71, "tensor": [[-1.93, -0.7, 0.15], [-0.62, -1.84, 0.52], [0.15, 0.51, -1.35]]}, {"site": "O2", "mean": -1.5, "tensor": [[-1.16, -0.51, 0.03], [-0.5, -1.56, 0.72], [0.07, 0.84, -1.78]]}, {"site": "O3", "mean": -1.61, "tensor": [[-1.16, 0.03, -0.46], [-0.05, -1.33, 0.27], [-0.41, 0.45, -2.33]]}, {"site": "O4", "mean": -1.56, "tensor": [[-1.99, -0.85, -0.36], [-0.79, -1.37, -0.06], [-0.35, -0.04, -1.32]]}, {"site": "O5", "mean": -1.72, "tensor": [[-1.88, 0.25, -0.27], [0.23, -1.78, -0.53], [-0.3, -0.49, -1.49]]}, {"site": "O6", "mean": -1.59, "tensor": [[-1.59, -0.16, -0.81], [-0.21, -1.05, 0.16], [-0.73, 0.26, -2.12]]}], "infrared_active_frequencies_cm-1": [98, 119, 137, 148, 156, 168, 215, 230, 245, 261, 293, 444, 455, 473, 518, 545, 629, 674, 687, 709, 761, 865, 976, 990, 1017, 1099, 1230, 1315, 1382, 1457], "permittivity_that_each_adds": [0.16, 0.33, 0.24, 0.11, 0.12, 0.25, 0.18, 0.28, 0.07, 0.1, 0.06, 0.02, 0.01, 0.03, 0.05, 0.02, 0.0, 0.01, 0.0, 0.05, 0.01, 0.19, 0.04, 0.06, 0.09, 0.01, 0.14, 0.05, 0.07, 0.06], "other_optical_frequencies_cm-1": [68, 86, 112, 122, 129, 141, 151, 167, 184, 198, 214, 253, 299, 377, 432, 462, 533, 587, 617, 625, 674, 692, 741, 767, 853, 932, 956, 1089, 1139, 1223, 1331, 1393, 1471], "highest_polar_longitudinal_frequency_cm-1": 1531}, "ground_state": {"method": "r²SCAN", "program": "dft", "energy_above_hull_meV_per_atom": 6, "magnetic_order": "none"}, "notes_on_the_results": {"notes": ["Of the 2.81 that the ions add to the mean permittivity, 0.33 comes from the vibration at 119 cm⁻¹ (kinetic energy 67% O and 23% K), 0.28 from that at 230 cm⁻¹ (45% O and 44% Zn) and 0.25 from that at 168 cm⁻¹ (48% K and 42% O). The lowest vibration that adds 0.1 or more is at 98 cm⁻¹ (67% K, 17% Zn and 13% O), and adds 0.16. The polar vibrations' mean frequency, weighted by what each adds and taken over inverse squares, is 181 cm⁻¹.", "The lowest optical vibration's kinetic energy is 50% O, 23% Zn, 16% K and 12% B, and the highest one's 74% B and 26% O.", "The structure's symmetry forbids piezoelectricity."]}, "run_times": {"this_property": ["r²SCAN DFPT Γ-point phonons, permittivity and Born charges with their ground state (22 atoms, 48 k-points, further k-points of its own for the field's response): 53 s on 16 vCPUs (AMD EPYC)."]}}